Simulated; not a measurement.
{"formula": "ThGe2", "space_group": "Cmcm", "property": "vacancy", "of": {"defect": "Ge vacancy", "site": ["Ge", "4c", 0, 0.7489, 0.25], "charge": 0}, "method": {"name": "r²SCAN supercell, relaxed in a fixed cell", "program": "dft", "known_error": "In 25 pure metals the vacancy's energy was 0.3 eV from the measured one on average and up to 1.1 eV off; no alloy or metallic compound was checked, and of magnetic compounds only two oxides, whose O vacancies were 0.3 and 0.9 eV too high."}, "notes": ["It is in a supercell of 54 atoms that repeats every 10.6 Å.", "Its cell was run without spin, so no moment was looked for.", "In the compound the chemical potential of Ge is at most its element's, and wherever it is lower, the vacancy costs less by as much.", "An element's sites are numbered in the order in which the structure lists them.", "The values leave out spin–orbit coupling.", "The remaining notes are on the crystal's structure and ground state.", "A real form can lie above another if it is made at high pressure or temperature. DFT can also misrank two forms, as r²SCAN puts rutile above anatase, and hcp Co above bcc."], "structure": {"cell": {"a": 4.144, "b": 17.15, "c": 3.982}, "sites": [["Th", "4c", 0, 0.1096, 0.25], ["Ge", "4c", 0, 0.4538, 0.25], ["Ge", "4c", 0, 0.7489, 0.25]], "relaxed_in": "r²SCAN", "starting_structure": "a calculated one from the Materials Project"}, "values": {"formation_energy_with_its_atom_put_in_its_element_eV": 1.34, "the_same_with_no_atom_moved_eV": 1.62, "element_as": "Ge (space group Fd-3m)", "change_of_net_moment_muB": null}, "ground_state": {"method": "r²SCAN", "program": "dft", "energy_above_hull_meV_per_atom": 23, "magnetic_order": "none"}, "notes_on_the_results": {"notes": ["Of the sites that DFT relaxed, the cheapest is Ge2. The energy with no atom moved is rough, since it adds the gain by relaxing as found on the relaxation's coarser k-points.", "Relaxing moves the nearest atoms: 4 Ge by 0.13 Å outwards; 4 Th by under 0.01 Å on average.", "The final run's finer k-points raised the vacancy's energy by 0.16 eV, which is included. A learned potential (PET-OMat) gave DFT its first guesses, and found no other low minimum by pushing the atoms around this vacancy. Also relaxed: Ge1 from its first guess, 0.20 eV higher (its largest move is Ge's 0.33 Å); Ge1 from the undistorted crystal, 0.23 eV higher (its largest move is Ge's 0.28 Å). That comparison is only on the relaxation's coarser k-points.", "The remaining notes are on the crystal's structure and ground state.", "The crystal lies 23 meV per atom above another structure of this formula, one from the Materials Project in space group Cmmm."]}, "run_times": {"this_property": ["The learned potential PET-OMat, relaxations of a supercell with a vacancy (53 atoms, 2 defect positions): 38 s on 16 vCPUs (AMD EPYC).", "r²SCAN relaxation in a fixed cell, 4 runs (16 k-points): from 42 s (54 atoms, 4 steps) to 2.2 min (53 atoms, 6 steps) on 16 vCPUs, summing to 4.9 min.", "r²SCAN single point, 2 runs (6 atoms): 8 s (144 k-points) and 25 s (1,152 k-points) on 4 vCPUs (AMD EPYC).", "r²SCAN single point, 4 runs: from 27 s (53 atoms, 16 k-points) to 2.2 min (53 atoms, 128 k-points) on 16 vCPUs (AMD EPYC), summing to 4.8 min.", "Together these used 2.8 vCPU-hours.", "Its runs, timed or not, include those on the perfect crystal, but not any shared ones behind its element's energy."]}}